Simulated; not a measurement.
{"formula": "LaCu2", "space_group": "P6/mmm", "property": "relaxed structure and ground state", "method": {"name": "MS2", "program": "VASP 6.6.1", "in_general": "The crystal is relaxed with density functional theory in VASP, a plane-wave PAW code, using MS2, a meta-GGA functional, with spin. DFT starts from a learned potential's guess (PET-MAD or PET-OMat) where that lies near the starting structure, and from the starting structure too where the guess goes far. A few collinear magnetic orders are tried wherever a moment survives, and the relaxation keeps the starting symmetry unless such an order lowers it. All this is at 0 K, for perfectly ordered crystals, without zero-point energy, spin–orbit coupling, a Hubbard U or long-range dispersion forces. VASP gives the energies, forces and stresses, and our own optimiser moves the atoms and the cell, with the stress corrected for the finite cutoff. In our tests, runs on one structure settled in states up to 0.17 eV per atom apart, and volumes were up to 8% too small."}, "structure": {"cell": {"a": 4.273, "c": 3.81}, "sites": [["La", "1a", 0, 0, 0], ["Cu", "2d", "1/3", "2/3", 0.5]], "relaxed_in": "MS2", "starting_structure": "a measured one from the Crystallography Open Database", "before_relaxation": {"space_group": "P6/mmm", "cell": {"a": 4.345, "c": 3.819}, "sites": [["La", "1a", 0, 0, 0], ["Cu", "2d", "1/3", "2/3", 0.5]]}}, "values": {"volume_Å3_per_atom": 20.08, "density_g_per_cm3": 7.33, "formation_energy_eV_per_atom": -0.162, "band_gap_eV": 0.0, "magnetic_order": "none"}, "measured": ["Measured at an unlisted temperature: a = 4.345 Å and c = 3.819 Å (Cirafici and Palenzona, Journal of the Less-Common Metals 53, 199, 1977; COD 1524225). The relaxed volume is 3.5% smaller."], "notes_on_the_results": {"notes": ["Relaxed LaCu₂: space group P6/mmm, 3 atoms in the primitive cell, 20.08 Å³ per atom, 7.33 g/cm³", "Neighbours: La has 12 Cu at 3.12 Å and 2 La at 3.81 Å. Cu has 3 Cu at 2.47 Å and 6 La at 3.12 Å.", "Formation energy: −0.162 eV per atom, from double hcp La (space group P6_3/mmc) and fcc Cu (space group Fm-3m).", "Magnetism: no moments. No lower state came from starting with parallel spins.", "Band gap (MS2): none, so it is a metal. The density of states at the Fermi level, averaged over about 0.1 eV, is 0.60 per eV per atom."]}, "run_times": {"this_calculation": ["VASP, MS2 single point, 3 runs (3 atoms, light settings): from 82 s (5×5×5 k-mesh, spin-polarised) to 4.6 min (576 k-points, spin-polarised) on 4 vCPUs (AMD EPYC), summing to 7.7 min.", "The learned potential PET-OMat, finite-difference Hessian to precondition DFT's relaxation, 2 runs (3 atoms): 9 to 11 s each on 4 vCPUs (AMD EPYC).", "VASP, MS2 relaxation (3 atoms, 392 k-points, 3 steps): 4.1 min on 4 vCPUs (AMD EPYC).", "VASP, MS2 relaxation (3 atoms, 2,366 k-points, 3 steps): 5.2 min on 16 vCPUs (AMD EPYC).", "VASP, MS2 single point with band energies (3 atoms, 810 k-points, bands at 152 k-points): 6.8 min on 4 vCPUs (AMD EPYC).", "Together these used 2.7 vCPU-hours."]}}